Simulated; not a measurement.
{"title": "Solution and diffusion of Cl in amorphous Ti₄₂C₁₇N₄₁", "host": "amorphous Ti₄₂C₁₇N₄₁", "guest": "Cl", "method": "Plane-wave PAW DFT in VASP 6.6.1, as means over periodic cells of 100 to 120 atoms that learned potentials quenched. The learned potential PET-MAD-S 1.6 mapped the guest's sites and hops. r²SCAN chose among them, and relaxed the lowest site and the highest saddle. PBEsol and RPBE are single points on those structures, scaled to their own volumes of the host, and may themselves prefer others. The searches, relaxations and vibrations used 400 eV, the k-point (¼, ¼, ¼), Gaussian smearing of 0.15 eV and, for most elements, cheaper PAW files. The final single points used 500 eV, a shifted 2×2×2 mesh and smearing of 0.1 eV, extrapolated to none, with the files C_GW_new, N_GW_new, Cl_h, Ti_sv. Atoms were moved without spin. r²SCAN's final run was repeated from starting moments for the glass alone, and for another structure if that or a rough test of its own gained over 0.01 eV. The lower counts, and the other methods have no spin. r²SCAN favours moments, so a few μB in a cell needn't mean that the real glass is magnetic. The potential's own forces on the glass alone were subtracted from it, and we added weak springs against the glass's rearrangements, which it puts too low. Sites and tops were ranked by DFT's single points, less the potential's estimate of their further relaxation, and it also chose the steps of DFT's relaxations. The highest saddle was converged on DFT's forces, has a negative curvature along its mode, and was relaxed to both sides. The energies of the other sites and tops are r²SCAN's single points at structures that the potential relaxed, and so are too high, and can lie over the converged saddle. The chain's neighbours and jumps are all the potential's, and its sample of places is spread evenly over the potential's ranking.", "lab_check": "This sort of case hasn't been checked against measurements. For H in metallic glasses, the same calculation mostly gave barriers that were too high, by 30 to 80%, and too low a D.", "known_errors": "Six cells with H, O or F were repeated in r²SCAN in four ways: on a 3×3×3 mesh, at 600 eV with more exact PAW files, relaxed on the final settings, and in a second program (our DFT code). The activation energy of diffusion moved by at most 0.08 eV or 6%, and the solution energy by at most 0.03 eV or 14% for H, and 0.11 eV or 3% for O and F. The search can err by more. A harder map, from another seed, changed neither energy in three cells with H. In six with O or F it left the solution energy alone, and changed the activation energy by −7 to +3%, or once by −13% through a fall of the glass's own. In three with Cl it moved the solution energy by −0.9 to +0.2 eV (up to 70%), and the activation energy by −8 to +39%. Relaxing four more sites in DFT gave a lower total energy in 2 of 12 cells with O or F, by 8 and 24% of the activation energy, perhaps through falls of the glass's own. No other guest had these tests. They came before a further search, with the guest in each host atom's place, which a cell names if it had it. Between the cells of one glass, the activation energy of diffusion has a standard deviation of about 15%. The solution energy's is 0.06 eV for H in alloys and 0.2 eV in nitrides and carbides (of a typical 0.4 eV), 0.2 to 0.3 eV for N, O and F (about 10%), 0.3 to 0.4 eV for B, C and Cl (35 to 50%), and 0.2, 0.45 and 0.7 eV for He, S and Ar (about 20%). Br's is 0.7 eV, as large as its typical value. A smaller difference between two hosts may be chance.", "the_host": {"cells": "3 periodic cells with no surface, chosen from four or five for a low energy and no strong Bragg peak, though so small a cell can be partly ordered or demixed. Learned potentials quenched them from the melt (NEP89, under 1 GPa, at about 100 K/ps; PET-MAD-S 1.6 at about 800 K/ps), with springs to keep hot anions from pairing. The learned PET-MAD-S 1.6 annealed each briefly and kept whichever of 380 or more local disturbances, swaps of unlike atoms among them, lowered it, and r²SCAN relaxed it to about zero stress, in our DFT code, which also gave its density and modulus. Such a glass can still settle further, and a deposited film can be more porous, less pure or crystalline.", "atoms_in_a_cell": {"C": 20, "N": 50, "Ti": 50}, "density_g_cm3": 4.28, "rough_bulk_modulus_GPa": 150.0}, "definitions": "The guest is one added, neutral atom in a cell of fixed size. No atom is taken out, so a slow reaction with the film could end lower. Its solution energy is that of the lowest site found, over the glass and one atom's share of Cl₂ gas, in the same method. The activation energy of permeation is that of the highest saddle on the lowest chain of hops found that repeats without end, in whichever direction is easiest, from the same zero, and can be negative. That of diffusion is the difference of the two. Both are for a dilute guest that has found the lowest site, with no pores, surfaces or other guests, and none of the three includes vibrations. A chain restores the glass once in each period, so any easier way that leaves it changed, as by trading places with its atoms, is missed. Sites at which the potential shows that the glass has had a fall of its own aren't used. Where DFT still finds that the glass's moves at the site or the saddle lower it without the guest, that energy counts from the lower glass. The guest's own damage can hide such a fall, and none is taken out of the total energies of the chain and the other places. Vibrations are the guest's own, harmonic, with the host held, and at the saddle the two highest count. All three can be real there, since the unstable mode also moves the host. A zero-point term is to be added to its energy. D can be off by several orders of magnitude, and by most when cold. It's the chain's mean squared jump times the quantum harmonic rate from the lowest site over the highest saddle, with no tunnelling, no other sites filled and no other saddles. Its mean over the cells is geometric. A partial volume comes from the rise in pressure and the host's rough bulk modulus, and so does the estimated change at a relaxed volume, which isn't included in any value. Neighbours are at most 15% farther than the nearest atom, or 28% once each distance is divided by the sum of the two covalent radii. atoms_near gives the x, y and z from the guest, in Å, of the atoms within 3.4 Å. Charges are Bader's.", "means_over_the_cells": {"solution_energy_eV": {"r²SCAN": -1.71, "PBEsol": -1.7, "RPBE": -0.85}, "activation_energy_of_permeation_eV": {"r²SCAN": 2.97, "PBEsol": 2.56, "RPBE": 3.21}, "activation_energy_of_diffusion_eV": {"r²SCAN": 4.63, "PBEsol": 4.08, "RPBE": 3.99}, "zero-point_terms_eV": {"r²SCAN": {"solution_energy": 0.03, "activation_energy_of_permeation": 0.03, "activation_energy_of_diffusion": 0.0}}, "log10_of_D_in_m²_per_s": {"25 °C": {"r²SCAN": -85.5, "PBEsol": -76.2, "RPBE": -74.7, "spread": 10.9}, "100 °C": {"r²SCAN": -69.8, "PBEsol": -62.3, "RPBE": -61.1, "spread": 8.7}, "400 °C": {"r²SCAN": -41.9, "PBEsol": -37.8, "RPBE": -37.1, "spread": 4.8}}, "log10_of_the_ideal_gas's_pressure_in_bar_that_half_fills_the_lowest_site": {"25 °C": {"r²SCAN": -48.0, "PBEsol": -47.7, "RPBE": -19.1, "spread": 28.9}, "100 °C": {"r²SCAN": -36.5, "PBEsol": -36.3, "RPBE": -13.5, "spread": 23.1}, "400 °C": {"r²SCAN": -16.4, "PBEsol": -16.3, "RPBE": -3.6, "spread": 12.8}}}, "methods_agree_on_the_sign_of": {"solution_energy": true, "activation_energy_of_permeation": true}, "methods'_spread_as_a_%_of_the_activation_energy_of_diffusion": 14, "by_cell": {"cell 1": {"search": "On the potential, 220 starts, 100 shakes of the lower sites and 611 rough paths gave sites at 74 places over 1 Å apart, and 40 saddles. No saddles were found to join 19 of the paths that were refined, which count by their highest points. Of its 192 minima, 11 weren't used, as the glass there had made a move that, on the potential, also lowers it without the guest. In its further search for the lowest site, 1758 starts had the guest in a host atom's place, and that atom in a hole beside it.", "solution_energy_eV": {"r²SCAN": -1.81, "PBEsol": -2.06, "RPBE": -1.01}, "no_activation_energy": "DFT converged no saddle at the highest top of the lowest chain. r²SCAN's single point at the potential's structure for that top lies 5.17 eV over the lowest site, in total energy on the searches' settings.", "r²SCAN": {"lowest_site": {"neighbours_Å": "Ti 2.36, Ti 2.37, Ti 2.44", "charge_e": -0.69, "cell's_moment_μB": {"with_the_guest": 0.0, "glass_alone": 0.0}, "wavenumbers_per_cm": "178, 296, 352", "partial_volume_Å³": 8.8, "estimated_change_at_a_relaxed_volume_eV": -0.02, "host's_largest_move_Å": "N 3.06", "without_the_guest": "the glass relaxes to another state, at +0.37 eV on the searches' settings", "atoms_near": "Ti 1.84 0.55 -1.37; Ti -2.20 0.53 -0.72; Ti 1.53 -1.08 1.56; N 0.52 0.42 2.74; N 2.29 -1.63 -0.50; C -2.47 0.70 1.30; N -1.36 0.26 -2.64; N 0.92 2.41 -1.52; C -2.11 -2.15 0.27; C -1.21 -2.61 1.11; N 2.80 1.38 0.29; C 0.05 -0.76 3.09; N -0.18 -2.73 -1.65; Ti 0.58 -3.18 0.07; N -1.94 2.48 -0.82; N 1.29 -0.40 -2.97; C -2.90 -1.63 -0.65"}, "total_energies_over_the_lowest_site's_on_the_searches'_settings_eV": {"an_even_sample_of_the_places": [["1 C, 1 N, 4 Ti", 1.39], ["1 N, 3 Ti", 1.93], ["1 C, 2 N, 4 Ti", 2.54], ["2 N, 4 Ti", 3.11], ["2 N, 4 Ti", 3.69], ["1 C, 2 N, 5 Ti", 3.64], ["1 C, 3 N, 6 Ti", 4.36], ["3 N, 4 Ti", 4.27], ["2 C, 5 Ti", 5.4], ["1 N, 4 Ti", 7.44]]}}}, "cell 2": {"search": "On the potential, 220 starts, 100 shakes of the lower sites and 624 rough paths gave sites at 81 places over 1 Å apart, and 25 saddles. No saddles were found to join 7 of the paths that were refined, which count by their highest points. In its further search for the lowest site, 1773 starts had the guest in a host atom's place, and that atom in a hole beside it.", "solution_energy_eV": {"r²SCAN": -1.67, "PBEsol": -1.48, "RPBE": -0.88}, "activation_energy_of_permeation_eV": {"r²SCAN": 3.25, "PBEsol": 2.72, "RPBE": 3.56}, "activation_energy_of_diffusion_eV": {"r²SCAN": 4.91, "PBEsol": 4.2, "RPBE": 4.44}, "r²SCAN": {"lowest_site": {"neighbours_Å": "Ti 2.38, Ti 2.42, N 2.64, Ti 2.98", "charge_e": -0.7, "cell's_moment_μB": {"with_the_guest": 0.0, "glass_alone": 0.0}, "wavenumbers_per_cm": "165, 227, 315", "partial_volume_Å³": 11.0, "estimated_change_at_a_relaxed_volume_eV": -0.05, "host's_largest_move_Å": "N 1.15", "without_the_guest": "the glass relaxes back", "atoms_near": "Ti 1.14 -2.01 -0.58; Ti -0.09 -0.10 -2.42; N -1.95 -0.70 1.65; N 1.75 -0.80 -2.11; N -1.86 0.70 -2.18; Ti -2.56 1.42 -0.55; N 1.83 2.36 0.13; C -2.94 0.01 1.01; N -1.15 2.88 -0.27; Ti 3.17 0.52 0.31; C 2.87 -1.44 0.38; N 0.74 -2.70 1.66; N -0.52 2.20 2.36; N 2.53 0.56 2.13; Ti -0.78 -1.85 2.70"}, "highest_saddle": {"neighbours_Å": "C 1.89, Ti 2.39, Ti 2.48, Ti 2.63, Ti 2.98, Ti 3.04", "charge_e": -0.5, "cell's_moment_μB": {"with_the_guest": 0.0, "glass_alone": 0.0}, "wavenumbers_per_cm": "210, 264, 314", "partial_volume_Å³": 14.4, "estimated_change_at_a_relaxed_volume_eV": -0.05, "host's_largest_move_Å": "Ti 1.08", "without_the_guest": "the glass relaxes to another state, at -0.03 eV on the searches' settings", "atoms_near": "C 0.95 0.62 1.51; Ti -2.14 -1.06 0.03; C -0.90 -0.97 -2.08; Ti 2.29 0.86 -0.43; Ti 0.87 -2.46 -0.38; N -0.92 2.39 -1.06; C 2.29 0.23 1.57; N 0.19 -1.74 -2.24; N 2.30 -0.82 -1.46; Ti -1.68 0.99 -2.25; N -2.11 -0.79 2.00; Ti -0.22 -0.43 3.00; C -1.04 -2.83 0.50; N -3.01 0.59 -0.60; Ti -0.67 2.96 0.83; Ti 0.83 0.02 -3.14"}, "total_energies_over_the_lowest_site's_on_the_searches'_settings_eV": {"an_even_sample_of_the_places": [["1 C, 2 N, 3 Ti", 1.97], ["2 N, 5 Ti", 2.25], ["1 C, 4 Ti", 2.84], ["1 C, 5 Ti", 2.71], ["1 C, 2 N, 4 Ti", 4.16], ["2 N, 4 Ti", 4.23], ["1 C, 2 N, 4 Ti", 4.94], ["2 C, 3 N, 5 Ti", 5.89], ["1 C, 1 N, 6 Ti", 5.92], ["3 N, 4 Ti", 7.41]], "one_period_of_the_chain": [{"from": "1 N, 5 Ti", "site_eV": 3.12, "jump_Å": 1.3, "through": "1 C, 4 Ti", "converged_saddle_eV": 4.88}, {"from": "1 C, 4 Ti", "site_eV": 4.93, "jump_Å": 0.7, "through": "1 C, 4 Ti", "top_eV": 4.9}, {"from": "1 C, 4 Ti", "site_eV": 4.94, "jump_Å": 0.8, "through": "1 C, 4 Ti", "top_eV": 4.93}, {"from": "4 Ti", "site_eV": 4.18, "jump_Å": 0.6, "through": "4 Ti", "top_eV": 4.2}, {"from": "1 C, 5 Ti", "site_eV": 3.9, "jump_Å": 2.4, "through": "1 N, 3 Ti", "rough_path's_top_eV": 4.5}, {"from": "2 C, 1 N, 3 Ti", "site_eV": 3.69, "jump_Å": 0.1, "saddle": "none on the potential"}, {"from": "2 C, 1 N, 3 Ti", "site_eV": 3.82, "jump_Å": 1.3, "through": "1 C, 2 N, 3 Ti", "top_eV": 3.95}, {"from": "1 C, 3 N, 4 Ti", "site_eV": 3.87, "jump_Å": 0.3, "through": "1 C, 2 N, 4 Ti", "top_eV": 3.89}, {"from": "1 C, 1 N, 4 Ti", "site_eV": 3.85, "jump_Å": 2.7, "through": "1 C, 4 Ti", "top_eV": 4.24}, {"from": "1 C, 2 N, 3 Ti", "site_eV": 1.97, "jump_Å": 1.0, "through": "1 C, 3 N, 3 Ti", "top_eV": 2.36}, {"from": "1 C, 3 N, 3 Ti", "site_eV": 2.42, "jump_Å": 3.7, "through": "1 N, 3 Ti", "rough_path's_top_eV": 4.28}]}}}, "cell 3": {"search": "On the potential, 220 starts, 100 shakes of the lower sites and 660 rough paths gave sites at 82 places over 1 Å apart, and 42 saddles. No saddles were found to join 29 of the paths that were refined, which count by their highest points. Of its 174 minima, 1 wasn't used, as the glass there had made a move that, on the potential, also lowers it without the guest. In its further search for the lowest site, 1813 starts had the guest in a host atom's place, and that atom in a hole beside it.", "solution_energy_eV": {"r²SCAN": -1.65, "PBEsol": -1.55, "RPBE": -0.68}, "activation_energy_of_permeation_eV": {"r²SCAN": 2.7, "PBEsol": 2.4, "RPBE": 2.86}, "activation_energy_of_diffusion_eV": {"r²SCAN": 4.35, "PBEsol": 3.95, "RPBE": 3.54}, "r²SCAN": {"lowest_site": {"neighbours_Å": "Ti 2.58, Ti 2.86, Ti 2.87, N 2.95, Ti 3.05, Ti 3.17", "charge_e": -0.77, "cell's_moment_μB": {"with_the_guest": 0.0, "glass_alone": 0.0}, "wavenumbers_per_cm": "135, 156, 226", "partial_volume_Å³": 0.1, "estimated_change_at_a_relaxed_volume_eV": 0.0, "host's_largest_move_Å": "C 2.20", "without_the_guest": "the glass relaxes to another state, at +1.28 eV on the searches' settings", "atoms_near": "Ti 2.25 0.11 1.27; Ti -0.83 2.72 -0.29; Ti -0.35 -2.36 -1.60; N -1.40 -0.93 -2.42; Ti -1.01 0.89 -2.74; N -1.87 2.05 1.39; Ti -2.26 0.15 2.23; C 2.97 -1.22 -0.15; N 1.53 -1.34 2.49; N 0.37 2.29 -2.31; N 2.80 1.79 -0.02; N -2.29 1.91 -1.51; N -0.66 -0.09 3.30"}, "highest_saddle": {"neighbours_Å": "Ti 2.21, Ti 2.30, Ti 2.33, C 2.36", "charge_e": -0.63, "cell's_moment_μB": {"with_the_guest": 0.0, "glass_alone": 0.0}, "wavenumbers_per_cm": "186, 348, 457", "partial_volume_Å³": 25.4, "estimated_change_at_a_relaxed_volume_eV": -0.24, "host's_largest_move_Å": "Ti 1.03", "without_the_guest": "the glass relaxes to another state, at +0.71 eV on the searches' settings", "atoms_near": "Ti -1.61 -1.17 0.97; Ti 0.90 -0.01 -2.12; Ti 1.59 0.09 1.70; C 2.32 -0.29 -0.36; N -0.95 0.61 -2.31; N -1.73 1.78 1.02; N -0.36 -0.58 2.60; N 1.08 2.43 -0.97; Ti -0.42 2.88 0.18; N -2.47 -1.37 -0.77; N 2.45 -1.19 -1.27; Ti -0.85 1.41 2.73; N -0.94 -2.98 0.89; N 0.87 2.22 2.25; C 0.03 -1.90 -2.78"}, "total_energies_over_the_lowest_site's_on_the_searches'_settings_eV": {"an_even_sample_of_the_places": [["4 Ti", 1.96], ["5 N, 4 Ti", 2.57], ["1 C, 1 N, 4 Ti", 3.49], ["4 Ti", 3.8], ["1 N, 5 Ti", 3.45], ["2 N, 4 Ti", 4.03], ["1 C, 2 N, 5 Ti", 4.25], ["2 N, 4 Ti", 5.29], ["2 C, 2 N, 4 Ti", 5.92], ["2 C, 2 N, 5 Ti", 7.5]], "one_period_of_the_chain": [{"from": "4 Ti", "site_eV": 1.96, "jump_Å": 2.3, "through": "1 C, 3 Ti", "converged_saddle_eV": 4.42}, {"from": "1 C, 1 N, 4 Ti", "site_eV": 3.31, "jump_Å": 3.6, "through": "2 N, 5 Ti", "top_eV": 3.56}, {"from": "1 C, 2 N, 5 Ti", "site_eV": 1.51, "jump_Å": 0.3, "through": "1 C, 2 N, 4 Ti", "top_eV": 1.67}, {"from": "1 C, 2 N, 4 Ti", "site_eV": 1.66, "jump_Å": 0.3, "through": "1 C, 1 N, 3 Ti", "rough_path's_top_eV": 1.74}, {"from": "1 C, 1 N, 3 Ti", "site_eV": 2.18, "jump_Å": 3.1, "through": "1 C, 3 N, 3 Ti", "top_eV": 4.03}, {"from": "5 Ti", "site_eV": 3.04, "jump_Å": 0.3, "through": "2 N, 5 Ti", "top_eV": 3.66}, {"from": "2 C, 3 N, 5 Ti", "site_eV": 3.34, "jump_Å": 0.5, "through": "5 Ti", "top_eV": 4.02}, {"from": "5 Ti", "site_eV": 3.83, "jump_Å": 0.2, "through": "5 Ti", "top_eV": 3.75}, {"from": "1 N, 4 Ti", "site_eV": 3.71, "jump_Å": 0.8, "through": "1 N, 4 Ti", "top_eV": 4.34}, {"from": "2 N, 5 Ti", "site_eV": 4.47, "jump_Å": 3.1, "through": "1 N, 3 Ti", "rough_path's_top_eV": 4.6}, {"from": "1 C, 3 N, 4 Ti", "site_eV": 3.05, "jump_Å": 0.5, "through": "1 C, 2 Ti", "top_eV": 3.01}, {"from": "1 C, 2 Ti", "site_eV": 2.98, "jump_Å": 0.3, "through": "1 C, 1 N, 2 Ti", "top_eV": 2.94}, {"from": "1 C, 1 N, 5 Ti", "site_eV": 2.78, "jump_Å": 1.5, "through": "2 C, 4 N, 6 Ti", "rough_path's_top_eV": 3.1}, {"from": "4 Ti", "site_eV": 2.03, "jump_Å": 0.3, "through": "4 Ti", "top_eV": 2.26}]}}}}, "doubts": ["Some of these results are doubtful; see the notes after them."], "notes_on_the_results": {"doubts": ["In cell 1, at the lowest site one of the host's N atoms has moved 3.1 Å, to another place. The search can miss lower sites of that sort, and the way to this one wasn't calculated.", "In cell 2, some or all of the glass's moves at the highest saddle lead, without the guest, to a state 0.02 eV lower in r²SCAN. That energy counts from the lower glass, and the values that rest on it are unsure by as much.", "In cell 2, the motion across the highest saddle is chiefly that of the host's atoms, so the guest's own vibrations give a poor prefactor.", "In cell 3, at the lowest site one of the host's C atoms has moved 2.2 Å, to another place. The search can miss lower sites of that sort, and the way to this one wasn't calculated.", "In cell 3, the motion across the highest saddle is chiefly that of the host's atoms, so the guest's own vibrations give a poor prefactor.", "The mean activation energies are over only 2 of the 3 cells."]}, "run_times": ["r²SCAN relaxation of the glass alone, in VASP, 3 runs (120 atoms): 611 to 704 s each on 16 vCPUs (AMD EPYC).", "a map of the guest's sites and hops on the learned potential PET-MAD-S 1.6, 3 runs (121 atoms): 6,358 to 13,384 s each on 32 vCPUs (AMD EPYC, Intel Xeon).", "r²SCAN single points, relaxations and vibrations at the guest's sites, in VASP, 5 runs (121 atoms): 1,312 to 3,836 s each on 32 vCPUs (AMD EPYC, Intel Xeon).", "final r²SCAN single point without spin, in VASP, 9 runs (120 to 121 atoms): 821 to 1,677 s each on 32 vCPUs (AMD EPYC, Intel Xeon).", "final r²SCAN single point with spin, in VASP, 3 runs (120 atoms): 2,010 to 3,174 s each on 32 vCPUs (AMD EPYC).", "r²SCAN single points with and without spin, in VASP, 6 runs (120 to 121 atoms): 517 to 771 s each on 16 vCPUs (AMD EPYC, Intel Xeon).", "final PBEsol single point without spin, in VASP, 9 runs (120 to 121 atoms): 359 to 460 s each on 32 vCPUs (AMD EPYC, Intel Xeon).", "final RPBE single point without spin, in VASP, 9 runs (120 to 121 atoms): 361 to 697 s each on 32 vCPUs (AMD EPYC, Intel Xeon).", "r²SCAN relaxation of the glass with its guest taken out, in VASP, 14 runs (120 atoms): 774 to 2,149 s each on 16 vCPUs (AMD EPYC, Intel Xeon).", "r²SCAN single points, saddles and vibrations along the guest's chains of hops, in VASP, 3 runs (121 atoms): 9,603 to 44,278 s each on 32 vCPUs (Intel Xeon).", "the guest in the host's atoms' places, on the learned potential PET-MAD-S 1.6, 3 runs (121 atoms): 3,409 to 4,528 s each on 32 vCPUs (Intel Xeon).", "r²SCAN single points of the guest's gas or crystal, in VASP (2 atoms): 239 s on 16 vCPUs (AMD EPYC).", "PBEsol single points of the guest's gas or crystal, in VASP (2 atoms): 205 s on 16 vCPUs (AMD EPYC).", "RPBE single points of the guest's gas or crystal, in VASP (2 atoms): 205 s on 16 vCPUs (AMD EPYC)."]}